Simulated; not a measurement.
{"formula": "Cu6AuZn", "space_group": "P-6m2", "property": "electric field gradients and quadrupole couplings", "method": {"name": "r²SCAN", "program": "dft", "known_error": "These runs use's own PAW data, which differ from the ground state's."}, "notes": ["The gradients are for atoms at rest. Vzz is the tensor's principal value of largest size. A coupling is the size of eQVzz/h, for the isotope's tabulated quadrupole moment Q (Stone, IAEA, INDC(NDS)-0833, 2021). A site's number counts its element's sites in the structure's order.", "Spin–orbit coupling is left out, which can move the gradients at and beside Au. In our tests it moved some heavy elements' by next to nothing, and Bi's in Bi₂Se₃ by over half."], "caution": "Some of these results are doubtful; see the notes after them.", "values": {"sites": {"Cu1": {"Vzz_1e21_V_per_m2": -1.78, "asymmetry": 0.27, "isotope": "63Cu", "quadrupole_coupling_size_MHz": 9.47, "highest_NQR_line_MHz": 4.79}, "Cu2": {"Vzz_1e21_V_per_m2": 1.84, "asymmetry": 0.21, "isotope": "63Cu", "quadrupole_coupling_size_MHz": 9.79, "highest_NQR_line_MHz": 4.93}, "Au": {"Vzz_1e21_V_per_m2": 4.24, "asymmetry": 0.0, "Vzz_axis": "along c", "isotope": "197Au", "quadrupole_coupling_size_MHz": 56.1, "highest_NQR_line_MHz": 28.1}, "Zn": {"Vzz_1e21_V_per_m2": null}}}, "structure": {"cell": {"a": 5.216, "c": 4.253}, "sites": [["Cu", "3j", 0.501, 0.499, 0], ["Cu", "3k", 0.8271, 0.1729, 0.5], ["Au", "1a", 0, 0, 0], ["Zn", "1d", "1/3", "2/3", 0.5]], "relaxed_in": "r²SCAN", "starting_structure": "a calculated one from the Alexandria database"}, "ground_state": {"method": "r²SCAN", "program": "dft", "energy_above_hull_meV_per_atom": 21, "magnetic_order": "none"}, "notes_on_the_results": {"notes": ["In 10²¹ V/m², Vzz comes out as +0.09 (asymmetry 0.00) at Zn. That isn't given as a value, since it changes much with the k-points.", "By Löwdin's projections in the DFT code, Au's d orbitals hold 9.74 electrons, and dxy + dx²−y² − (dxz + dyz)/2 − dz² is −0.01, with z along the axis of Vzz. These counts move charge from anions to cations, so they compare only between sites with like neighbours, and to about 0.03 electron. A positive imbalance makes Vzz more positive, but uneven p orbitals, which aren't counted, often outweigh it.", "The gradient at Au is less sure than the known error says. Those of linear gold(I) were 11 to 38% too small, and those of square-planar gold(III) up to 1.9 mm/s off, most of all where the measured one is near zero.", "At Cu1 and Cu2, a coarser mesh of k-points may change the gradient by up to a quarter, or by 0.04 × 10²¹ V/m² where it is small."]}, "run_times": {"this_property": ["r²SCAN single point with electric field gradients (8 atoms, 4,864 k-points): 2.4 min on 4 vCPUs (Intel Xeon).", "r²SCAN single point with electric field gradients on a coarser k-mesh as a check (8 atoms, 2,160 k-points): 1.7 min on 4 vCPUs (Intel Xeon).", "r²SCAN single point (8 atoms, 1,200 k-points): 47 s on 4 vCPUs (AMD EPYC).", "Together these used 20 vCPU-minutes."]}}